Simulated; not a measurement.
{"formula": "Ni3(O2)4", "space_group": "R-3", "property": "magnetic ordering temperature, exchange couplings and magnons", "method": {"name": "r²SCAN linear response, with a classical Monte Carlo", "program": "The DFT code and UppASD 6.0.2"}, "notes": ["These values belong to the calculated collinear order, which may well not be the real one, and another order would have others.", "The spins are turned slightly, with all the electrons free to relax, and the energy is mapped on E = −Σ J e·e over pairs of unit vectors, so a positive J favours parallel spins.", "The response leaves out the U with which the crystal was relaxed.", "The model leaves out anisotropy, which can hold a collinear order against a small gain.", "The Curie–Weiss temperature is much rougher than an ordering temperature, and can have the wrong sign where couplings compete.", "A coupling's neighbours are the number of such pairs that an atom of its first site has, on average.", "The remaining notes are on the crystal's structure and ground state.", "r²SCAN+U can choose the wrong magnetic order, or give one to a crystal that really has none."], "caution": "Some of these results are doubtful; see the notes after them.", "values": {"curie_temperature_K": null, "mean_field_temperature_K": null, "curie_weiss_temperature_K": 189, "model_keeps_the_order": false, "magnon_bandwidth_meV": null, "mean_spins_with_what_they_induce_μB": {"Ni": 1.42}, "chief_couplings": [{"pair": "Ni–Ni", "distance_Å": 3.3, "neighbours": 4, "spins": "67% opposed", "J_meV": -5.5}, {"pair": "Ni–Ni", "distance_Å": 3.34, "neighbours": 4, "spins": "67% opposed", "J_meV": -5.2}, {"pair": "Ni–Ni", "distance_Å": 4.69, "neighbours": 6, "spins": "parallel", "J_meV": {"from": 0.6, "to": 27.8}}, {"pair": "Ni–Ni", "distance_Å": 5.76, "neighbours": 8, "spins": "67% opposed", "J_meV": {"from": -0.49, "to": 0.21}}, {"pair": "Ni–Ni", "distance_Å": 6.61, "neighbours": 1.33, "spins": "parallel", "J_meV": -1.2}, {"pair": "Ni–Ni", "distance_Å": 6.61, "neighbours": 0.667, "spins": "parallel", "J_meV": -0.7}, {"pair": "Ni–Ni", "distance_Å": 6.61, "neighbours": 4, "spins": "parallel", "J_meV": 0.1}, {"pair": "Ni–Ni", "distance_Å": 9.39, "neighbours": 1.33, "spins": "parallel", "J_meV": -1.7}, {"pair": "Ni–Ni", "distance_Å": 9.39, "neighbours": 2.67, "spins": "parallel", "J_meV": -1.0}, {"pair": "Ni–Ni", "distance_Å": 9.39, "neighbours": 2, "spins": "parallel", "J_meV": -0.1}]}, "structure": {"cell": {"a": 6.67, "c": 8.052}, "sites": [["Ni", "9d", 0.5, 0, 0.5], ["O", "6c", 0, 0, 0.0902], ["O", "18f", 0.0491, 0.4352, 0.0258]], "relaxed_in": "r²SCAN+U (U = 2.4 eV on Ni)", "starting_structure": "a calculated one from the Open Quantum Materials Database"}, "ground_state": {"method": "r²SCAN+U", "program": "dft", "energy_above_hull_meV_per_atom": 92, "magnetic_order": "ferrimagnetic"}, "notes_on_the_results": {"notes": ["An oxide or a halide without a gap is often a false metal, whose couplings can be far from the real crystal's.", "In this calculation it is a metal.", "All of one atom's couplings add up to: Ni +103 meV. In such a sum each counts as positive where it favours this order. The model fades them out between 12 and 24 Å, and each sum is of the faded ones, though the chief couplings are given whole. Pairs that the crystal's symmetry relates have different couplings in this order, which no Heisenberg model on a rigid lattice would give. The couplings are therefore averaged, and then add up to: Ni +108 meV. In the model, parallel spins lie 30 meV per spin above this order, with the structure held.", "Cooled in UppASD, the model ends in a spiral or canted state, 3.7 meV per spin below this order. That gain is 6.4% of the cooled state's energy. In that state the Ni–Ni pairs at 3.30 Å that are parallel in this order have a mean cosine of −0.50, and the Ni–Ni pairs at 3.34 Å that are parallel in this order have a mean cosine of −0.50. That is for the averaged couplings. With those that were calculated, a small turn lowers this order's energy markedly, so a canted state or another order may lie lower.", "In a classical Monte Carlo (UppASD) the cooled state orders at 318 K, against 447 K in mean field. Since that state isn't the collinear order that was calculated, neither of its temperatures is given as a value. Couplings from small turns may not hold so far from the calculated order, so they suggest only that turning some spins would lower it. In a ferrimagnet the Curie–Weiss temperature describes only the susceptibility far above the transition, and says little about the transition itself.", "The response is on a k-mesh of 864 points, with a smearing of 0.1 eV.", "A metal's distant couplings converge slowly. In our test on 142 metals of up to 16 atoms, by the force theorem, a k-mesh 1.5 times as fine, with the couplings faded out by 36 Å, changed the mean-field temperature by a median 1%. It changed those stiffnesses and magnon speeds that we would give as values by a median 3%, and one in ten by over 14%, and it reversed the order's stability against small turns in 9 of the metals.", "The remaining notes are on the crystal's structure and ground state.", "In its magnetic order, a distortion strains the crystal by up to 0.2%, which is averaged out in the structure that is given.", "The crystal comes out as a metal with its U, which suits insulators: a U favours moments, and an order of charges or orbitals that would open a gap can be missed."]}, "run_times": {"this_property": ["r²SCAN single point (11 atoms, 128 k-points, spin-polarised, light settings): 20 s on 4 vCPUs (AMD EPYC).", "r²SCAN single point with exchange couplings (11 atoms, 864 k-points, spin-polarised): 26 min on 8 vCPUs (Intel Xeon).", "UppASD, classical Heisenberg Monte Carlo temperature scan with the model's ground state (3 spins and 2,507 couplings per cell, supercells of some thousands of spins): 5.4 min on 4 vCPUs (AMD EPYC).", "Together these used 3.9 vCPU-hours."]}}